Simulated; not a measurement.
{"formula": "Ca2NiGa3", "space_group": "Cm", "property": "orbital make-up of the electronic states", "method": {"name": "r²SCAN, with Löwdin's projections of the states", "program": "our DFT code", "known_error": "In our tests on 61 crystals, our DFT code and VASP agreed within 0.05 eV on a centre and 1 point on a share nine times in ten, but another choice of orbitals often changes a share by 10 to 60% of itself, and typically moves a centre by 0.1 eV, or by 0.3 for an early metal's d and 0.7 for a metal's p."}, "notes": ["Our DFT code projects the states on free atoms' orbitals, made orthogonal by Löwdin's method, and our own script averages over energy, so counts and shares are approximate.", "A shell's centre is the mean energy of the middle 80% of its filled states, over all its element's atoms, and its marks are the means around their 10% and 90% points. Its count includes its share of the bonds, so a formally empty shell has one too.", "Energies are from the Fermi level, and states are counted down to −12 eV, or −17 for Ga 4s and Ga 4p. A shell may have gaps between its marks, so its centre is a mean and needn't be a level. Weight in a distant band can pull a mark far out, and the centre too.", "Densities of states are of both spins, and are converged to about 5%, except beside narrow peaks and in dips. Those at the Fermi level are averaged over about 0.1 eV, so beside a steep edge they take in its tail.", "The rest of the states lies in shells that aren't named, such as most elements' outer s, or in no orbital, as between the atoms. Most metals' empty p shells aren't projected on, so their neighbours' counts and shares take in part of that weight.", "The empty d shell of Ca is projected on for the shares, and not for the counts.", "The d shell of Ca is wide enough to take in part of the neighbours' states, so its weight at the Fermi level can be too high."], "structure": {"cell": {"a": 10.449, "b": 4.312, "c": 7.173, "beta": 132.58}, "sites": [["Ca", "2a", 0, 0, 0], ["Ca", "2a", 0.1097, 0, 0.5977], ["Ni", "2a", 0.3914, 0, 0.5699], ["Ga", "2a", 0.3817, 0, 0.2074], ["Ga", "2a", 0.6934, 0, 0.9846], ["Ga", "2a", 0.7388, 0, 0.4141]], "relaxed_in": "r²SCAN", "starting_structure": "a calculated one from the Alexandria database"}, "values": {"filled_shells": {"Ni 3d": {"electrons_per_atom": 9.0, "centre_eV": -1.58, "lower_mark_eV": -2.3, "upper_mark_eV": -0.8}, "Ga 4s": {"electrons_per_atom": 1.3, "centre_eV": -6.25, "lower_mark_eV": -8.8, "upper_mark_eV": -2.4}, "Ga 4p": {"electrons_per_atom": 2.6, "centre_eV": -2.46, "lower_mark_eV": -6.5, "upper_mark_eV": -0.5}}, "states_at_the_fermi_level_per_eV_per_atom": 0.37, "mean_states_per_eV_per_atom_in_ranges_from_the_fermi_level": {"−1.5 to 0 eV": 0.78, "−0.3 to 0 eV": 0.43, "0 to 0.3 eV": 0.46, "0 to 1.5 eV": 0.44}, "shares_at_the_fermi_level_percent": {"Ga 4p": 42, "Ca 3d": 26, "Ni 3d": 20, "Ga 4s": 5, "the rest": 8}, "states_at_the_fermi_level_per_eV_per_atom_of_its_element": {"Ca 3d": 0.29, "Ni 3d": 0.45, "Ga 4s": 0.036, "Ga 4p": 0.31}}, "ground_state": {"method": "r²SCAN", "program": "our DFT code", "energy_above_hull_meV_per_atom": 41, "magnetic_order": "none"}, "notes_on_the_results": {"notes": ["Within 1.5 eV of the Fermi level the density of states, per eV and atom and averaged over about 0.1 eV, is highest (1.52) at the lower end of that range. Within 1.5 eV of the Fermi level it is lowest (0.30) at +0.90 eV."]}, "run_times": {"this_property": ["Our DFT code, r²SCAN single point with density of states, 2 runs (6 atoms, 10×10×10 k-mesh, 18×18×18 k-mesh for the density of states): 85 to 97 s each on 16 vCPUs (AMD EPYC).", "Of these, the runs added for the analysis of the shells (methods run: r²SCAN) used 26 vCPU-minutes.", "Of these, the runs added for the analysis of the Fermi level (methods run: r²SCAN) used 23 vCPU-minutes.", "A calculation may also rest on runs that weren't added for it."]}}